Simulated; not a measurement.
{"material": "amorphous SiO₂/largely crystalline HfO₂ with an oxide layer of 75% U and 25% Be", "family": "dipole layers between amorphous silica and largely crystalline hafnia", "design": {"dopant": "Be", "codopant": "U", "share": 75}, "added_cations_1e14_per_cm2": {"Be": 1.81, "U": 5.44}, "method": "Learned potentials made this structure. NEP89 quenched the two films, and PET-MAD relaxed them, and then, with every mass set to 25 u, melted the middle of the stack at 5000 K, held it at 3200 K for 4.5 ps, cooled it to 1400 K in 9 ps and then to 100 K, and relaxed it. r²SCAN at 500 eV (PAW, Γ point, dipole correction) then relaxed it for up to 12 steps, towards 0.12 eV/Å. Atoms tagged 0 stayed where the potentials put them, and those tagged 2 moved as one body. The undoped stacks' and crystalline oxides' values were calculated beforehand in the DFT code, with the same PAW files. A threshold shift is the vacuum step of a blank, which is the same stack with a layer of HfO₂, less this stack's.", "check_against_measurements": "This method missed its check: for six elements, differences between mean shifts were 0.32 V off, where 0.25 was allowed and predicting no change gives 0.44. That supports a large change's direction, and not its size. The other quantities are unchecked. No measured shift was compared for Be. No measured shift was compared for U.", "limits": "There is no silicon channel, gate metal or fixed charge, and the layer was put at the interface by hand. The potentials have no explicit long-range electrostatics. PET-MAD's energies favour large dipoles more than r²SCAN's do, so it probably exaggerates differences between layers. The slab's free faces can set its gap. The melt's height is fixed by an assumed volume for each oxide, which the added thickness mostly repeats.", "note": "This is one small glass. Its step scatters from glass to glass by 0.6 to 1.2 V, depending on the layer, so only the mean of many is a prediction. A state's shares are as the DFT code divides it among the atoms, and another division would give other shares.", "zero_of_the_shifts": "The blank only adds HfO₂ to HfO₂, which should shift nothing, yet its vacuum step lies 0.26 ± 0.05 V from that of the stack with no layer, for an unknown cause. So the zero of these shifts is unsure by about that much, and those from the blank were mostly more negative than the measured ones. This layer's mean shift is negative from the blank and positive from the stack with no layer, so the calculation doesn't show which way it moves a threshold.", "threshold_shift_of_all_cells_V": {"mean": -0.044, "standard_error": 0.062, "cells": 123, "mean_from_the_stack_with_no_layer": 0.228}, "r2SCAN": {"vacuum_step_hafnia_less_silica_eV": -1.468, "slab_gap_eV": 1.551, "highest_filled_state_shares": {"O": 0.95, "Si": 0.0, "Hf": 0.05, "U": 0.0, "Be": 0.0}, "lowest_empty_state_shares": {"O": 0.12, "Si": 0.0, "Hf": 0.0, "U": 0.88, "Be": 0.0}, "threshold_shift_V": 0.323, "largest_force_left_eV_per_angstrom": 0.07, "dopants": {"Be": {"effective_coordination_number": 2.91, "oxygen_bond_angstrom": 1.527, "share_of_its_oxygens_on_Si": 0.8, "share_of_its_oxygens_on_Hf": 0.4}, "U": {"effective_coordination_number": 4.21, "oxygen_bond_angstrom": 1.994, "share_of_its_oxygens_on_Si": 0.22, "share_of_its_oxygens_on_Hf": 0.52}}, "Si_O_Si_bridges": 42, "oxygens_on_one_Si": 12, "O_O_bonds": 0}, "structure_from_the_learned_potentials": {"cell_angstrom": [10.5, 10.5, 30.0], "elements": "O O O O O O O O O Si O O Si Si O Si Si Si O O O O O O O Si O O O O O Si O O O O O O O O O O Si Si Si O Si O O O Si O O O Si Si O O Si Si Si O Si O Si Si O O Si O Si Si O Hf O O Hf Hf Hf O O Hf Hf O O O O Hf O O O O Hf Hf Hf Hf Hf O O O O Hf Hf O O O Hf O Hf O O O Hf Hf O O Hf O O Hf O Hf O O O Hf Hf O O O O O O Hf O O O O O O O O O O O U O O O U U U U O Be O O O O O O O O O O O O O U Be O O", "tags": "0110111011010100010100100010011100100001110011011111110100010000010011112111221212211112112211111122211222221222112122222212122111112212221211111111111111111111111111111111", "positions_angstrom": [[2.528, 2.356, 7.873], [9.337, 8.301, 16.835], [8.977, 0.273, 10.718], [9.384, 2.866, 5.6], [2.571, 2.289, 12.334], [2.955, 7.985, 10.898], [9.051, 2.48, 12.223], [5.701, 1.542, 8.258], [4.245, 2.218, 10.349], [1.613, 7.847, 10.038], [9.777, 0.232, 5.87], [9.244, 7.096, 14.152], [1.121, 2.605, 8.647], [9.622, 2.536, 13.786], [4.651, 5.591, 5.33], [5.046, 5.304, 8.485], [5.757, 1.38, 6.645], [9.671, 9.51, 9.92], [10.267, 6.33, 7.686], [1.515, 7.903, 13.529], [6.161, 8.542, 7.988], [0.676, 4.146, 8.49], [2.843, 10.299, 15.067], [8.3, 8.687, 6.318], [2.06, 7.514, 8.471], [2.782, 2.344, 6.254], [3.132, 0.03, 11.032], [6.246, 7.569, 5.545], [6.214, 5.723, 7.453], [9.019, 8.167, 10.556], [0.768, 9.268, 10.092], [8.337, 6.692, 10.526], [2.756, 3.814, 5.566], [6.211, 10.37, 6.171], [6.928, 2.048, 10.56], [10.495, 1.789, 7.806], [9.468, 9.701, 8.324], [2.093, 6.323, 6.161], [4.251, 1.66, 6.032], [5.283, 8.953, 10.499], [1.495, 1.999, 10.093], [7.001, 6.952, 9.726], [6.706, 8.83, 6.491], [8.045, 3.649, 6.187], [3.913, 9.158, 11.395], [7.268, 0.735, 12.821], [3.29, 5.213, 6.149], [5.825, 0.532, 18.603], [3.17, 3.389, 14.614], [4.625, 6.663, 9.26], [2.104, 3.399, 13.371], [5.654, 4.053, 9.317], [1.214, 8.876, 17.808], [4.116, 8.937, 13.001], [1.117, 7.121, 7.2], [8.082, 1.389, 11.498], [1.428, 1.684, 5.606], [7.371, 4.934, 5.358], [9.78, 4.975, 8.452], [2.869, 1.612, 10.927], [6.162, 5.963, 5.847], [6.855, 2.518, 6.21], [9.676, 9.382, 6.754], [8.59, 4.231, 7.626], [10.389, 1.69, 6.174], [5.732, 7.85, 9.384], [3.717, 4.89, 7.679], [0.492, 8.458, 6.508], [4.12, 10.119, 14.123], [9.125, 5.446, 9.846], [5.646, 2.454, 9.606], [6.609, 8.749, 15.382], [3.673, 9.042, 24.67], [2.162, 6.165, 20.215], [0.064, 5.806, 20.919], [2.392, 6.328, 18.164], [1.924, 2.642, 24.239], [1.924, 7.891, 24.237], [8.331, 3.606, 16.749], [7.176, 6.602, 24.606], [3.751, 5.332, 21.041], [3.673, 5.227, 23.139], [5.424, 7.89, 24.238], [6.726, 2.671, 20.162], [1.992, 0.981, 19.09], [10.031, 3.359, 17.629], [7.216, 0.145, 21.052], [0.177, 10.477, 23.139], [8.06, 4.814, 18.609], [10.198, 2.604, 20.408], [0.172, 3.792, 24.663], [5.422, 9.357, 22.85], [2.04, 2.384, 20.486], [6.0, 1.135, 16.815], [5.462, 1.123, 20.469], [8.996, 0.952, 20.412], [9.373, 10.448, 16.74], [4.592, 5.521, 16.26], [0.175, 6.603, 24.606], [3.675, 1.352, 24.612], [1.924, 4.106, 22.848], [2.53, 0.509, 16.917], [2.5, 9.478, 19.725], [8.926, 9.361, 22.846], [1.926, 1.38, 22.658], [8.927, 6.632, 22.652], [8.924, 2.64, 24.232], [0.175, 9.044, 24.664], [8.133, 6.896, 17.886], [7.171, 3.79, 24.659], [5.42, 1.378, 22.652], [7.175, 1.351, 24.603], [9.776, 7.87, 21.016], [10.014, 4.356, 19.315], [5.424, 6.629, 22.654], [6.219, 4.775, 14.003], [5.422, 2.641, 24.233], [8.923, 4.109, 22.844], [8.929, 1.381, 22.65], [0.173, 5.226, 23.137], [1.926, 6.628, 22.654], [7.174, 10.474, 23.137], [2.19, 4.905, 12.832], [3.674, 3.793, 24.665], [0.847, 5.975, 15.528], [7.173, 5.226, 23.137], [3.674, 10.475, 23.143], [3.625, 7.762, 19.753], [3.6, 9.634, 18.011], [3.716, 10.437, 20.993], [7.857, 9.786, 15.166], [3.995, 2.589, 20.549], [1.927, 9.355, 22.846], [8.925, 7.893, 24.234], [4.477, 4.315, 18.618], [3.674, 6.601, 24.609], [0.174, 1.351, 24.609], [5.421, 4.107, 22.843], [5.968, 2.214, 14.792], [7.174, 9.042, 24.663], [4.049, 1.853, 16.706], [7.834, 6.237, 11.986], [3.26, 7.754, 16.273], [1.626, 4.163, 19.664], [9.095, 0.168, 18.649], [5.691, 4.523, 19.926], [7.032, 5.222, 21.024], [10.148, 6.2, 18.157], [0.67, 2.934, 13.931], [0.68, 6.409, 12.997], [7.811, 5.863, 14.016], [4.884, 3.782, 15.586], [0.912, 7.311, 16.795], [8.755, 3.591, 14.708], [8.186, 0.27, 14.028], [9.426, 1.027, 14.357], [6.287, 3.239, 17.086], [4.595, 0.861, 13.249], [10.007, 5.04, 12.757], [8.0, 1.508, 16.669], [5.36, 9.877, 15.314], [1.146, 8.018, 20.31], [0.629, 0.696, 16.527], [10.38, 10.131, 21.044], [7.885, 5.623, 16.172], [6.504, 7.595, 14.316], [5.884, 6.624, 18.712], [8.47, 7.775, 19.672], [4.359, 7.369, 17.726], [5.945, 1.386, 13.474], [0.794, 6.711, 10.827], [6.572, 8.191, 16.907]]}, "structure_after_r2SCAN": {"cell_angstrom": [10.5, 10.5, 30.0], "elements": "O O O O O O O O O Si O O Si Si O Si Si Si O O O O O O O Si O O O O O Si O O O O O O O O O O Si Si Si O Si O O O Si O O O Si Si O O Si Si Si O Si O Si Si O O Si O Si Si O Hf O O Hf Hf Hf O O Hf Hf O O O O Hf O O O O Hf Hf Hf Hf Hf O O O O Hf Hf O O O Hf O Hf O O O Hf Hf O O Hf O O Hf O Hf O O O Hf Hf O O O O O O Hf O O O O O O O O O O O U O O O U U U U O Be O O O O O O O O O O O O O U Be O O", "tags": "0110111011010100010100100010011100100001110011011111110100010000010011112111221212211112112211111122211222221222112122222212122111112212221211111111111111111111111111111111", "positions_angstrom": [[2.528, 2.356, 7.873], [9.739, 8.272, 16.71], [9.082, 0.307, 10.661], [9.384, 2.866, 5.6], [2.729, 2.281, 12.337], [2.992, 7.99, 10.902], [9.192, 2.499, 12.148], [5.701, 1.542, 8.258], [4.306, 2.193, 10.333], [1.654, 7.863, 10.032], [9.777, 0.232, 5.87], [9.44, 7.134, 14.056], [1.121, 2.605, 8.647], [9.824, 2.521, 13.686], [4.651, 5.591, 5.33], [5.046, 5.304, 8.485], [5.757, 1.38, 6.645], [9.723, 9.509, 9.902], [10.267, 6.33, 7.686], [1.668, 7.908, 13.688], [6.161, 8.542, 7.988], [0.676, 4.146, 8.49], [3.111, 10.212, 15.059], [8.3, 8.687, 6.318], [2.06, 7.514, 8.471], [2.782, 2.344, 6.254], [3.172, 0.018, 11.041], [6.246, 7.569, 5.545], [6.214, 5.723, 7.453], [9.063, 8.187, 10.575], [0.818, 9.282, 10.071], [8.39, 6.708, 10.51], [2.756, 3.814, 5.566], [6.211, 10.37, 6.171], [7.005, 2.072, 10.539], [10.495, 1.789, 7.806], [9.468, 9.701, 8.324], [2.093, 6.323, 6.161], [4.251, 1.66, 6.032], [5.336, 8.959, 10.473], [1.541, 2.017, 10.103], [7.07, 6.972, 9.69], [6.706, 8.83, 6.491], [8.045, 3.649, 6.187], [3.979, 9.153, 11.373], [7.462, 0.704, 12.766], [3.29, 5.213, 6.149], [6.22, 0.437, 18.468], [3.369, 3.392, 14.62], [4.664, 6.651, 9.296], [2.302, 3.408, 13.367], [5.676, 4.058, 9.313], [1.635, 8.876, 17.683], [4.27, 8.882, 12.956], [1.117, 7.121, 7.2], [8.196, 1.416, 11.436], [1.428, 1.684, 5.606], [7.371, 4.934, 5.358], [9.78, 4.975, 8.452], [2.928, 1.606, 10.911], [6.162, 5.963, 5.847], [6.855, 2.518, 6.21], [9.676, 9.382, 6.754], [8.59, 4.231, 7.626], [10.389, 1.69, 6.174], [5.774, 7.838, 9.378], [3.717, 4.89, 7.679], [0.492, 8.458, 6.508], [4.352, 10.052, 14.075], [9.165, 5.442, 9.861], [5.696, 2.461, 9.595], [6.889, 8.721, 15.301], [4.197, 8.913, 24.534], [2.632, 6.043, 20.103], [0.55, 5.694, 20.78], [2.789, 6.303, 18.035], [2.448, 2.512, 24.104], [2.448, 7.761, 24.102], [8.687, 3.583, 16.671], [7.7, 6.472, 24.471], [4.243, 5.227, 20.915], [4.197, 5.097, 23.004], [5.948, 7.76, 24.103], [7.137, 2.616, 19.956], [2.435, 0.885, 19.04], [10.442, 3.346, 17.459], [7.725, 0.077, 20.909], [0.701, 10.348, 23.003], [8.49, 4.756, 18.499], [10.641, 2.531, 20.256], [0.696, 3.663, 24.528], [5.947, 9.228, 22.714], [2.522, 2.328, 20.409], [6.37, 1.062, 16.691], [5.956, 1.032, 20.344], [9.519, 0.831, 20.29], [9.734, 10.438, 16.597], [4.986, 5.469, 16.212], [0.699, 6.473, 24.47], [4.199, 1.223, 24.476], [2.448, 3.976, 22.712], [2.858, 0.446, 16.885], [2.94, 9.396, 19.663], [9.45, 9.231, 22.71], [2.45, 1.25, 22.522], [9.451, 6.502, 22.516], [9.448, 2.51, 24.097], [0.699, 8.915, 24.528], [8.499, 6.868, 17.796], [7.695, 3.661, 24.524], [5.945, 1.248, 22.516], [7.699, 1.221, 24.467], [10.264, 7.744, 20.902], [10.47, 4.274, 19.17], [5.948, 6.499, 22.519], [6.418, 4.726, 13.981], [5.946, 2.511, 24.098], [9.447, 3.98, 22.709], [9.454, 1.252, 22.514], [0.697, 5.096, 23.002], [2.45, 6.498, 22.519], [7.698, 10.345, 23.002], [2.371, 4.916, 12.828], [4.198, 3.664, 24.53], [1.104, 5.915, 15.455], [7.697, 5.097, 23.002], [4.198, 10.346, 23.008], [4.116, 7.648, 19.628], [4.008, 9.531, 17.923], [4.24, 10.297, 20.862], [8.115, 9.783, 15.095], [4.449, 2.478, 20.472], [2.451, 9.225, 22.71], [9.449, 7.763, 24.099], [4.898, 4.26, 18.547], [4.198, 6.472, 24.474], [0.698, 1.222, 24.474], [5.946, 3.978, 22.708], [6.25, 2.15, 14.704], [7.698, 8.913, 24.527], [4.398, 1.783, 16.633], [7.868, 6.234, 11.961], [3.671, 7.686, 16.149], [2.092, 4.077, 19.518], [9.518, 0.099, 18.508], [6.165, 4.486, 19.81], [7.557, 5.112, 20.898], [10.569, 6.178, 18.023], [0.848, 2.966, 13.886], [0.869, 6.426, 13.01], [8.043, 5.821, 13.947], [5.157, 3.711, 15.532], [1.288, 7.295, 16.679], [8.948, 3.545, 14.626], [8.431, 0.24, 13.928], [9.682, 0.993, 14.232], [6.609, 3.204, 16.958], [4.79, 0.806, 13.199], [10.127, 5.083, 12.746], [8.361, 1.499, 16.612], [5.634, 9.828, 15.225], [1.635, 7.892, 20.188], [0.976, 0.718, 16.446], [10.922, 10.024, 20.894], [8.26, 5.616, 16.088], [6.746, 7.538, 14.274], [6.366, 6.523, 18.574], [8.933, 7.697, 19.593], [4.752, 7.33, 17.636], [6.142, 1.325, 13.401], [0.834, 6.747, 10.847], [6.919, 8.194, 16.84]]}, "run_times": ["melt and quench of 2 cells with the learned potential PET-MAD, 64 runs (172 atoms): 2,895 to 4,950 s each on 4 vCPUs (AMD EPYC, Intel Xeon).", "r²SCAN relaxation, 128 runs (172 atoms): 465 to 4,455 s each on 16 vCPUs (AMD EPYC, Intel Xeon).", "HSE06 single point, 4 runs (172 atoms): 569 to 924 s each on 16 vCPUs (AMD EPYC)."]}